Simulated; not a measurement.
{"formula": "Ni2Pd", "space_group": "I4/mmm", "property": "magnetic moments under pressure", "method": {"name": "r²SCAN, from cells of slightly less and more volume with the shape and atoms relaxed, at 0 K", "program": "dft", "known_error": "In our tests of r²SCAN on three strongly magnetic metals, the net moment's fall with pressure was within 12% of the measured one in two of them, but three times too small in YFe₂, and in 29 crystals whose d ln m/d ln V was 1 or more, another meta-GGA found no magnetic order in half, and typically differed by a factor of two in the rest."}, "notes": ["The remaining notes are on the crystal's structure and ground state.", "r²SCAN can give a metal moments that are too large, or that the real one lacks, and can choose the wrong order."], "structure": {"cell": {"a": 2.645, "c": 10.399}, "sites": [["Ni", "4e", 0, 0, 0.3229], ["Pd", "2a", 0, 0, 0]], "relaxed_in": "r²SCAN", "starting_structure": "a calculated one from the Alexandria database"}, "values": {"log_moment_slope_with_log_volume": 0.48, "hydrostatic_bulk_modulus_GPa": 200}, "ground_state": {"method": "r²SCAN", "program": "dft", "energy_above_hull_meV_per_atom": 47, "magnetic_order": "ferromagnetic"}, "notes_on_the_results": {"notes": ["With 2% less and more volume (steps of 0.02 in ln V), and the shape and atoms relaxed, in the same magnetic order, the pressure changes by +4.22 and −3.80 GPa, which is a bulk modulus of 200 GPa. Each 1% of volume changes a by 0.33% and c by 0.34%.", "The integral of the spin density's size, which is 0.74 μB per atom, changes by −0.96% when squeezed and by +0.96% when stretched, so d ln m/d ln V is 0.48. The net moment changes by −0.012 and +0.013 μB per formula unit."]}, "run_times": {"this_property": ["r²SCAN relaxation in a fixed cell, 7 runs (3 atoms, 6,561 k-points, spin-polarised): from 12 s (1 step) to 19 s (3 steps) on 16 vCPUs (AMD EPYC), summing to 1.8 min."]}}